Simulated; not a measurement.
{"formula": "In2O3", "space_group": "Ia-3", "property": "point defect", "of": {"defect": "Ba on In's site", "site": ["In", "8a", 0, 0, 0]}, "method": {"name": "r²SCAN supercell at one k-point, searched from several starting structures in PBEsol, relaxed in VASP, given its energies by single points in our DFT code, corrected for its size, and set against HSE06's band edges, with VASP's changes of energy in a larger supercell of 160 atoms", "program": "VASP 6.6.1 for the supercells' structures, with our DFT code for their energies, our DFT code for the band edges and the permittivity, and pydefect 0.10.1 for the correction", "known_error": "Twenty-four acceptors' levels were 0.26 eV from measured ones on average, and mostly too deep, and localised holes were up to 0.8 eV too deep; formation energies were 0.5 eV off for Schottky and Frenkel pairs, nearly all in halides, and a like calculation of neutral oxygen vacancies was 0.8 eV off; those tests had no larger supercell, with which 21 acceptors' error fell from 0.22 to 0.16 eV. All those tests but the oxygen vacancies' had VASP's energies for the supercells, and not our DFT code's. The cells weren't relaxed again in our DFT code, which would usually change the energies only slightly. A capture's relaxation and emission peak are more sensitive to that."}, "notes": ["Only the nearest neighbours are listed, so longer bonds may be left out. An element's sites are numbered in the order in which the structure lists them. HSE06 often makes so wide a gap too narrow, by a few tenths of an eV or, in the widest, by over 2 eV, so levels may lie further from one edge or both than is given, and one just inside the true gap may be missed. The edges' error also passes into the formation energies of charged states, and of those with a shallow or localised carrier.", "The remaining notes are on the crystal's structure and ground state.", "The gap of an oxide of Zn, Cd, In or tetravalent Sn in r²SCAN is often half the real one."], "caution": "Some of these results are doubtful; see the notes after them.", "structure": {"cell": {"a": 10.158}, "sites": [["In", "8a", 0, 0, 0], ["In", "24d", 0.2839, 0, 0.25], ["O", "48e", 0.0954, 0.1402, 0.6321]], "relaxed_in": "r²SCAN", "starting_structure": "a measured one from the Crystallography Open Database"}, "values": {"host_band_gap_eV": 2.6, "stable_charges": null, "transition_levels": [{"charges": "+2/+1", "above_valence_band_eV": null, "below_conduction_band_eV": null}, {"charges": "+1/0", "above_valence_band_eV": null, "below_conduction_band_eV": null}, {"charges": "0/-1", "above_valence_band_eV": 1.02, "below_conduction_band_eV": 1.58, "kind": "hole localised at the defect"}], "formation_energy_with_fermi_level_at_valence_band_top_eV": {"+2": 2.25, "+1": null, "0": 3.35, "-1": 4.37}, "formation_energy_with_fermi_level_in_mid_gap_eV": 3.07, "growth_for_these_energies": {"favours_the_defect": "most", "chemical_potentials_from_elements_at_0_K_eV": {"Ba": -4.84, "In": -2.98}, "in_equilibrium_with": ["O₂ gas at 1000 K and 1 bar", "solid BaIn₂O₄ from OQMD"]}, "unpaired_electrons": {"+2": 1, "0": 1, "-1": 0}, "capture_of_a_carrier": {"charge_before": 0, "captures": "electron", "zero_phonon_line_eV": 1.58, "relaxation_energy_eV": 0.87, "mean_phonon_energy_meV": 50, "huang_rhys_factor": 17.6, "classical_barrier_to_nonradiative_capture_eV": 0.14, "emission_peak_if_radiative_eV": 0.7, "emission_width_at_300_K_eV": 0.57}}, "ground_state": {"method": "r²SCAN", "program": "our DFT code", "energy_above_hull_meV_per_atom": 0, "magnetic_order": "none"}, "notes_on_the_results": {"notes": ["Charges from +3 to −1 were calculated, in a supercell of 80 atoms whose images lie 10.2 Å apart. There, at one mean-value k-point, away from Γ, VASP relaxed 62 defect structures with PBEsol, and then, with r²SCAN, the best at each charge that the defect held. A relaxation stops, often at its first step in the second functional, once it is predicted to gain under 4 meV more in the first or 8 meV in the second, and that gain is counted. One that runs out of steps may have up to 50 meV left. The size correction (after Kumagai and Oba) uses a static permittivity of 10.5. Each of two sites of In had its own search through the charges. The numbers here are for the site In1, on which the defect costs least in r²SCAN, to within 0.05 eV, at a charge of 0.", "Aligned by the mean electrostatic potential, HSE06's valence-band top lies 0.72 eV below r²SCAN's, and its conduction-band bottom 0.21 eV above r²SCAN's, whose gap is 1.66 eV with the supercell's settings. Unless it is said below, a deep level stays put while those edges move, so its depth changes by that edge's shift.", "The formation energies and levels are from single points in our DFT code with r²SCAN, at the same k-point, on the structures that VASP relaxed: the perfect cell's and the defect's at charges of +3, +2, +1, 0 and −1, and also as the trapped hole distorts it. The elements' energies are our DFT code's too, as the chemical potentials are. The structures, the spins, the orbitals that decide which states count, the changes in the larger supercell and the relaxation that follows a capture are VASP's. So are r²SCAN's own gap and band edges above, and the energy by which the perfect crystal traps a carrier, which therefore compares only roughly with the energies here. Any other structure's energy is VASP's, plus the two codes' difference at the nearest of those charges.", "With r²SCAN, VASP also relaxed the states that are stable or nearly so in a larger supercell, of 160 atoms whose images lie 14.4 Å apart, and corrected them likewise. That changed their energies by −0.04 eV at +2, +0.12 eV at 0 with the hole trapped, +0.11 eV at 0 with the hole trapped in another way, +0.10 eV at 0 with the hole trapped in another way, +0.12 eV at 0 with the hole trapped in another way and 0.00 eV at −1. The results include those changes, while the structures, the relaxation that follows a capture and any other state's energy are the first cell's. Counting from the valence-band top, the first cell alone gave (+2/0) unsettled at 0.47 eV; (0/−1) at 1.13 eV. A still larger cell might move (0/−1) by up to as much again, either way.", "The level (+1/0) isn't given: a further electron may well be held like the one before it, but this method can't show how deeply. At the level (0/−1) the hole is localised on a pair of O that were 2.63 Å apart. Its energy is taken from the orbital that it empties, in the distorted cell with that orbital filled, since r²SCAN would spread it out, and moves with the valence-band top from r²SCAN to HSE06.", "At a charge of −1, it has 6 O at 2.52 to 2.64 Å, where In had 6 O at 2.18 Å, and lies 0.5 Å off the site. At a charge of +2, with one unpaired electron and 87% of the atoms' spin on two O, it has 6 O at 2.45 to 2.74 Å, where In had 6 O at 2.18 Å, and lies 1.0 Å off the site, and one O atom has moved 1.4 Å off its site, and two O have formed a bond of 1.34 Å. At a charge of 0 the defect has the localised hole. It is shared by two O, which close from 2.63 to 2.44 Å and hold 52% and 23% of its orbital.", "At a charge of 0 the defect can capture an electron from the conduction-band bottom, which frees 1.58 eV. The atoms then move, by 2.9 amu^½ Å in mass-weighted distance, and give 0.87 eV to phonons, so the emission peaks at 0.70 eV. Of that relaxation, 0.25 eV is the correction for the cell's size, mostly for the ions' polarisation beyond it. The motion and its forces are only those within the cell. By the forces that set off that motion, the phonons' mean energy is 50 meV, and so the Huang–Rhys factor is 18. That makes the band 0.49 eV wide at half its height in the cold, and 0.57 eV at 300 K. The two states' parabolas cross 0.14 eV up, which is the classical barrier to capture without light. Any error in HSE06's gap passes into these energies. Stiff modes rule the phonons' mean energy, so the Huang–Rhys factor is a lower bound. In our tests in GaN, this method's emission peaks were 0.15 to 0.9 eV too low.", "The levels on the other site are only for information, and are from r²SCAN's energies in the first supercell, counted from HSE06's valence-band top. On In2 it costs 0.36 eV more in mid-gap, and has (+3/+1) at 0.43 eV; (+1/0) unsettled at 0.76 eV; (0/−1) at 1.26 eV, though not all of that is settled.", "These further numbers aren't settled. A state at a charge of +1 isn't counted, since this method can't put a further, loosely held hole on the same footing as the trapped first one. If it is counted, then by r²SCAN's own states, at +3, +2, +1, 0 and −1, without the trapped one, (+2/−1) lies 0.71 eV above the valence-band top, and the metastable (+2/+1) lies 0.84 eV below the conduction-band bottom. A carrier in a wide orbital is counted from its band edge there, and moves with it from r²SCAN to HSE06. The energy of so spread a hole depends on the cell. At its one k-point, the perfect crystal's highest filled level lies 0.03 eV below the valence-band top.", "There is only a bound on the energy at a charge of +1, so the levels on either side aren't settled. By this method a hole also traps itself in the perfect crystal, by 0.34 eV, so no more than the rest of its depth binds it to the defect.", "These numbers aren't settled, and are only for information. The charges that came out stable are +2, 0 and −1. With the Fermi level at the valence-band top, the formation energy came out at 4.75 eV or less at a charge of +1. A bound isn't a run's energy, but that of the next charge with a weakly bound carrier added. Counted from the valence-band top, the runs put the level (+2/0) at 0.55 eV.", "O₂ is taken as no richer than at 1000 K and 1 bar, and all else is at 0 K. The supercell's shape and volume were held, and the strain around this Ba reaches its images, so the formation energies may be too high or too low.", "The functionals HSE06 and DD-RSH-CAM agree that this defect can turn positive (a donor level) or negative (an acceptor level), but not on its charges: in HSE06 it is stable at a charge of +2, 0 and −1; in DD-RSH-CAM at +2, +1, 0 and −1. A level counts here however deep it is, and needn't dope the crystal. Further charges may be stable in each. The defect has no settled list of charges in r²SCAN. The one level that can be compared is (0/−1): r²SCAN, HSE06 and DD-RSH-CAM put it 39%, 30% and 49% of the way up their gaps, and differ by 19% of the gap. Levels that aren't settled in r²SCAN are left out of this comparison, and the functionals may differ more on those. These results aren't independent: each hybrid starts from r²SCAN's structures and spins and tries no other charge, and r²SCAN takes HSE06's band edges. The programs differ too, since r²SCAN's energies are our DFT code's and a hybrid's are VASP's, which can account for part of any disagreement. In r²SCAN, the two programs put this defect's levels up to 0.08 eV apart, or 3.0% of the gap."]}, "run_times": {"this_property": ["Our DFT code, r²SCAN single point, 8 runs: from 7 s (40 atoms, 3×3×3 k-mesh) to 3.2 min (80 atoms, 1 k-point, spin-polarised, charged cell) on 4 vCPUs, summing to 12 min.", "Our DFT code, HSE06 single point with band energies (40 atoms, 3×3×3 k-mesh, bands at 4 k-points): 1.7 min on 32 vCPUs (AMD EPYC).", "Our DFT code, r²SCAN single point with band energies, 2 runs (40 atoms, 32 k-points): 18 s (bands at 4 k-points) and 50 s (bands at 12 k-points) on 4 vCPUs.", "Our DFT code, r²SCAN DFPT Γ-point phonons, permittivity and Born charges with their ground state (40 atoms, 3×3×3 k-mesh, further k-points of its own for the field's response): 2.6 min on 16 vCPUs (AMD EPYC).", "pydefect, finite-size charge corrections, 98 runs: 2 to 7 s each on 4 vCPUs, summing to 4.2 min.", "Its runs, timed or not, include those on the perfect crystal, and any on an element, but not those behind its hull of competing phases."]}}